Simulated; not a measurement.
{"material": "amorphous Ge₄₄Te₅₀Se₆", "nominal_atomic_percent": {"Ge": 44.0, "Se": 6.0, "Te": 50.0}, "how_its_cells_were_made": "A learned potential (a NEP) cooled 6 melts of about 100 atoms (starting temperature 1200 K) at 0.7 to 6.3 K/ps, under 0.3 GPa, and another, PET-MAD, annealed them. VASP, in r²SCAN+rVV10 without spin, then relaxed each glass's atoms and volume at 0 K. The melts were cooled under a load, which was chosen to bring six trial glasses near their measured densities. So fast a quench leaves more disorder than a real glass has, and the composition may really crystallise or unmix.", "cell": "Number 5 of 6. One cell's values scatter about the glass's.", "atoms_in_the_cell": {"Ge": 44, "Se": 6, "Te": 50}, "structure": {"method": "A learned potential's quench, last relaxed in r²SCAN+rVV10 by our DFT code.", "cubic_cell_side_angstrom": 14.525, "positions_angstrom": {"Ge": [[9.04, 0.29, 14.08], [0.89, 13.59, 0.17], [12.32, 7.54, 4.9], [8.88, 3.23, 11.96], [6.21, 8.8, 14.13], [3.72, 7.18, 2.12], [0.16, 13.02, 4.37], [4.62, 10.12, 6.12], [12.18, 7.05, 10.93], [0.63, 9.91, 6.59], [13.63, 12.65, 9.27], [11.87, 6.27, 1.51], [3.58, 3.65, 0.24], [13.94, 6.95, 12.71], [4.22, 14.12, 6.75], [9.32, 13.3, 1.59], [7.4, 6.09, 2.03], [6.54, 13.83, 11.85], [4.92, 12.61, 8.64], [0.55, 12.54, 12.39], [9.9, 4.38, 4.02], [12.96, 1.41, 12.1], [4.06, 1.52, 1.83], [8.01, 7.51, 10.74], [7.76, 1.87, 4.69], [12.94, 7.78, 8.7], [8.82, 8.44, 14.21], [0.84, 1.76, 3.26], [11.06, 0.28, 10.78], [4.46, 3.38, 10.4], [7.98, 11.09, 2.25], [4.05, 4.44, 6.83], [4.68, 12.4, 1.55], [12.97, 3.17, 10.19], [0.79, 3.79, 7.91], [6.95, 5.33, 8.08], [12.77, 9.76, 5.89], [2.02, 3.96, 3.82], [8.09, 12.68, 6.14], [12.58, 10.79, 2.14], [1.84, 9.26, 13.35], [11.97, 1.19, 1.96], [6.5, 8.73, 5.31], [7.24, 0.23, 9.61]], "Se": [[2.57, 11.23, 12.17], [3.41, 9.26, 0.6], [0.22, 4.82, 10.0], [13.44, 0.7, 4.2], [9.86, 9.69, 1.45], [9.37, 3.31, 6.03]], "Te": [[13.15, 4.83, 13.88], [2.45, 9.55, 4.72], [6.19, 6.15, 5.51], [11.6, 9.96, 8.2], [12.28, 4.0, 3.04], [6.86, 1.63, 13.23], [9.37, 5.9, 0.09], [5.59, 12.4, 5.11], [1.64, 5.57, 5.98], [10.88, 4.85, 10.34], [4.56, 3.4, 3.84], [2.87, 2.27, 8.37], [3.43, 14.1, 14.29], [2.5, 3.37, 12.36], [12.04, 11.92, 4.66], [7.6, 12.19, 8.83], [6.23, 0.1, 2.15], [8.29, 7.66, 8.22], [4.1, 14.01, 10.65], [9.6, 13.1, 12.13], [0.75, 11.64, 1.93], [2.69, 0.07, 3.74], [6.66, 11.49, 14.34], [14.2, 7.59, 3.19], [6.07, 9.04, 11.47], [13.8, 9.23, 14.07], [1.96, 7.0, 12.09], [11.46, 13.8, 8.38], [0.49, 14.52, 10.61], [5.26, 5.84, 0.22], [4.08, 10.12, 8.63], [10.72, 2.31, 13.95], [12.3, 5.94, 6.95], [8.08, 3.41, 2.36], [6.29, 1.25, 7.36], [5.9, 9.01, 2.78], [0.96, 8.39, 8.67], [11.88, 13.05, 0.81], [9.3, 1.94, 9.56], [8.74, 10.15, 5.39], [0.91, 12.41, 7.38], [10.2, 8.71, 11.75], [4.36, 5.88, 9.14], [9.89, 0.26, 3.72], [13.27, 2.18, 7.7], [0.2, 1.63, 0.64], [9.86, 7.01, 3.88], [13.24, 10.99, 11.27], [7.11, 5.17, 11.51], [1.57, 5.04, 1.45]]}}, "density": {"method": "The volume that VASP's r²SCAN+rVV10 gave after the learned potential's quench.", "known_error": "It was about 4% under the measured density in 32 chalcogenide glasses and films.", "g_per_cm3": 5.45}, "thermal_conductivity": {"method": "Calculated by the harmonic theory of Allen and Feldman, in r²SCAN+rVV10 without spin, by our plane-wave PAW DFT code. That relaxed the cell's atoms again at its volume, to 0.003 eV/Å, and found its force constants by perturbation theory, at 300 eV and Γ. They were interpolated to 4×4×4 wavevectors. The long-ranged forces of the Born charges are left out in this cell, where the filled and empty levels at that k-point, which may be a defect's, lie within 0.5 eV, and the levels there are smeared by 0.05 eV. A mode's diffusivity sums its couplings to the others by the heat flux, and we gave that sum's delta function a Gaussian's standard deviation of 0.32 meV, which is four spacings of the lower half of the modes. The modes have Bose–Einstein statistics, and the structure is frozen at every temperature. Anharmonicity, the long free paths of sound waves, any electrons' heat and a film's interfaces are left out.", "known_error": "It usually reads low, and it failed its check on changes. For about 35 chalcogenide glasses and films at room temperature, it gave a median of about 0.75 of the measured value, and 0.6 to 1.15 for eight in ten. Most bulk selenides read about 0.7, as did Ge₂Sb₂Te₅, the best-measured film, while one laboratory's films and two Te-rich glasses mostly read high. It followed the changes among bulk Ge–Ga–Se glasses, but among like tellurides it did worse than assuming none. Other temperatures are unchecked, and many such glasses soften or crystallise below 600 K.", "at_300_k_w_per_m_k": 0.165, "along_x_y_and_z_at_300_k_w_per_m_k": [0.165, 0.166, 0.163], "by_temperature_w_per_m_k": {"100 K": 0.153, "150 K": 0.16, "200 K": 0.163, "250 K": 0.164, "300 K": 0.165, "400 K": 0.165, "500 K": 0.166, "600 K": 0.166}}, "notes_on_the_results": {"remarks": ["4 of the 6 melts showed Bragg peaks at first, and ended amorphous only when cooled again, faster."]}, "run_times": ["r²SCAN+rVV10 relaxation, perturbation theory and Allen–Feldman sums in our DFT code (100 atoms): 1,160 s on 16 vCPUs (AMD EPYC)."]}